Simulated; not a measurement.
{"formula": "Ca3Rh6Sn5", "space_group": "Pmmn", "property": "electric field gradients and quadrupole couplings", "method": {"name": "r²SCAN", "program": "dft", "known_error": "In our tests on 74 crystals, 83 quadrupole couplings of various elements lay typically 10% from the measured ones, and within 25% four times in five, though small ones can be far off."}, "notes": ["The gradients are for atoms at rest. Vzz is the tensor's principal value of largest size. A coupling is the size of eQVzz/h, for the isotope's tabulated quadrupole moment Q (Stone, IAEA, INDC(NDS)-0833, 2021). A site's number counts its element's sites in the structure's order.", "Spin–orbit coupling is left out, which can move the gradients at and beside Sn. In our tests it moved some heavy elements' by next to nothing, and Bi's in Bi₂Se₃ by over half."], "structure": {"origin_choice": 2, "cell": {"a": 4.315, "b": 13.53, "c": 9.917}, "sites": [["Ca", "2a", 0.25, 0.25, 0.2312], ["Ca", "4e", 0.25, 0.5806, 0.255], ["Rh", "2b", 0.25, 0.75, -0.0045], ["Rh", "2b", 0.25, 0.75, 0.5199], ["Rh", "4e", 0.25, 0.0831, 0.9976], ["Rh", "4e", 0.25, 0.5482, 0.594], ["Sn", "2a", 0.25, 0.25, 0.8596], ["Sn", "4e", 0.25, 0.132, 0.5061], ["Sn", "4e", 0.25, 0.5822, 0.8536]], "relaxed_in": "r²SCAN", "starting_structure": "a calculated one from the Alexandria database"}, "values": {"sites": {"Ca1": {"Vzz_1e21_V_per_m2": -2.39, "asymmetry": 0.53, "Vzz_axis": "along c", "isotope": "43Ca", "quadrupole_coupling_size_MHz": 2.36, "highest_NQR_line_MHz": 0.491}, "Ca2": {"Vzz_1e21_V_per_m2": 1.62, "asymmetry": 0.57, "Vzz_axis": "at 63° to its shortest bond (to Rh)", "isotope": "43Ca", "quadrupole_coupling_size_MHz": 1.59, "highest_NQR_line_MHz": 0.33}, "Rh1": {"Vzz_1e21_V_per_m2": -1.25, "asymmetry": 0.4}, "Rh2": {"Vzz_1e21_V_per_m2": -9.83, "asymmetry": 0.26}, "Rh3": {"Vzz_1e21_V_per_m2": 2.63, "asymmetry": 0.34}, "Rh4": {"Vzz_1e21_V_per_m2": -5.16, "asymmetry": 0.54}, "Sn1": {"Vzz_1e21_V_per_m2": 5.64, "asymmetry": 0.26}, "Sn2": {"Vzz_1e21_V_per_m2": 20.7, "asymmetry": 0.1}, "Sn3": {"Vzz_1e21_V_per_m2": -7.48, "asymmetry": 0.0}}}, "ground_state": {"method": "r²SCAN", "program": "dft", "energy_above_hull_meV_per_atom": 13, "magnetic_order": "none"}, "notes_on_the_results": {"notes": ["At Rh1, Rh2, Rh3, Rh4, Sn1, Sn2 and Sn3, a coarser mesh of k-points may change the gradient by up to a quarter, or by 0.04 × 10²¹ V/m² where it is small."]}, "run_times": {"this_property": ["r²SCAN single point with electric field gradients, 2 runs (28 atoms): 16 s (84 k-points) and 21 s (180 k-points) on 16 vCPUs (AMD EPYC)."]}}